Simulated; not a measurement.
{"series": "Core levels of the products of the adsorption of the hydrides of Ge, As, Se and Br on hydroxylated monoclinic HfO₂(-111), with 2.3 terminal OH and 2.3 bridging OH per nm²", "what_changes": "the element", "about": "These values are gathered from the members' own records, and the series may have further members that aren't given here. A pair of members is compared in the methods that have both. The methods disagree on it if two put it in opposite orders, each by more than any stated margin, and it's otherwise too close to tell if one is within that margin. Signs are counted likewise. A percentage is null where the mean size is within the margin. Agreement between methods doesn't show that they're right.", "quantities": [{"quantity": "shift of the named atom's line from the free molecule's, in eV", "methods_and_checks": ["Plane-wave PAW DFT in VASP 6.6.1, as the difference of total energies with and without a core hole, corrected on a surface for the hole's periodic images. Each functional takes the same structure, which r²SCAN+rVV10 in our DFT code relaxed, mostly from a learned potential's proposal. Each element's binding energies are tied to one measured line, so the functionals' agreement on their size shows little, and it's their changes between members that test them. The runs have a frozen core, and on our test molecules r²SCAN's 2p shifts of Al, Si, P and S were on average 6 to 7% larger than all-electron PySCF's, by up to 0.6 eV, and some metals' were off by as large a share or more. A small shift whose initial- and final-state parts nearly cancel can be off by a larger one. A member with unlike atoms of an element gives the sort that its note names. Unless the quantity names an element, that atom can be of another element from one member to the next, as the one that binds comes first. Outside metals each face has its own zero, its vacuum level, so a change of binding energy between faces includes that of their potentials, and spectra wouldn't show it as it stands. Members can differ in their site and coverage, and their own records have the known errors."], "members": [{"member": "H2Se", "note": "3d5/2 of Se in HSe, bonded to H, and to Hf of the surface; counted from free H2Se's Se bonded to 2 H; its sort is unchecked against measurements", "r²SCAN": -3.47, "HSE06": -3.45, "PBEsol": -3.38}, {"member": "HBr", "note": "3d5/2 of Br, bonded to Hf of the surface; counted from free HBr's Br bonded to H; its sort is unchecked against measurements", "r²SCAN": -3.61, "HSE06": -3.61, "PBEsol": -3.56}], "agreement": {"margin": 0.1, "all methods": {"on_each_member's_sign": {"agree": 2, "disagree": 0}, "on_each_pair's_order": {"agree": 1, "disagree": 0}}, "HSE06 against r²SCAN": {"on_each_member's_sign": {"agree": 2, "disagree": 0}, "on_each_pair's_order": {"agree": 1, "disagree": 0}, "mean_difference": 0.01, "mean_absolute_difference_as_percent_of_the_mean_size": 0.3, "mean_absolute_difference_in_changes_between_members_as_percent_of_their_mean_size": 14.3}, "PBEsol against r²SCAN": {"on_each_member's_sign": {"agree": 2, "disagree": 0}, "on_each_pair's_order": {"agree": 1, "disagree": 0}, "mean_difference": 0.07, "mean_absolute_difference_as_percent_of_the_mean_size": 2.0, "mean_absolute_difference_in_changes_between_members_as_percent_of_their_mean_size": 28.6}}}, {"quantity": "shift from the substrate's own line, of a surface atom that the species has changed, in eV", "methods_and_checks": ["Plane-wave PAW DFT in VASP 6.6.1, as the difference of total energies with and without a core hole, corrected on a surface for the hole's periodic images. Each functional takes the same structure, which r²SCAN+rVV10 in our DFT code relaxed, mostly from a learned potential's proposal. Each element's binding energies are tied to one measured line, so the functionals' agreement on their size shows little, and it's their changes between members that test them. The runs have a frozen core, and on our test molecules r²SCAN's 2p shifts of Al, Si, P and S were on average 6 to 7% larger than all-electron PySCF's, by up to 0.6 eV, and some metals' were off by as large a share or more. A small shift whose initial- and final-state parts nearly cancel can be off by a larger one. A member with unlike atoms of an element gives the sort that its note names. Unless the quantity names an element, that atom can be of another element from one member to the next, as the one that binds comes first. Outside metals each face has its own zero, its vacuum level, so a change of binding energy between faces includes that of their potentials, and spectra wouldn't show it as it stands. Members can differ in their site and coverage, and their own records have the known errors."], "members": [{"member": "H2Se", "note": "4f7/2 of surface Hf bonded to 6 O, and to Se of the species; its sort is unchecked against measurements", "r²SCAN": -0.04, "HSE06": -0.03, "PBEsol": -0.03}, {"member": "HBr", "note": "4f7/2 of surface Hf bonded to 6 O, and to Br of the species; its sort is unchecked against measurements", "r²SCAN": 0.15, "HSE06": 0.16, "PBEsol": 0.13}], "agreement": {"margin": 0.1, "all methods": {"on_each_member's_sign": {"agree": 1, "disagree": 0, "too_close_to_tell": 1}, "on_each_pair's_order": {"agree": 1, "disagree": 0}}, "HSE06 against r²SCAN": {"on_each_member's_sign": {"agree": 1, "disagree": 0, "too_close_to_tell": 1}, "on_each_pair's_order": {"agree": 1, "disagree": 0}, "mean_difference": 0.01, "mean_absolute_difference_as_percent_of_the_mean_size": null, "mean_absolute_difference_in_changes_between_members_as_percent_of_their_mean_size": 0.0}, "PBEsol against r²SCAN": {"on_each_member's_sign": {"agree": 1, "disagree": 0, "too_close_to_tell": 1}, "on_each_pair's_order": {"agree": 1, "disagree": 0}, "mean_difference": -0.005, "mean_absolute_difference_as_percent_of_the_mean_size": null, "mean_absolute_difference_in_changes_between_members_as_percent_of_their_mean_size": 15.8}}}]}